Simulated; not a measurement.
{"formula": "Na2CdSnS4", "space_group": "I-4", "property": "the band gap in LAK, TASK, mTASK or HLE17, semilocal stand-ins for a hybrid", "method": {"name": "a meta-GGA made for gaps, starting from the crystal as relaxed in r²SCAN+rVV10", "program": "VASP 6.6.1", "settings": {"functional": "LAK"}, "run_in": "LAK", "in_general": "Each meta-GGA is self-consistent on the ground state's structure and magnetic order, without spin–orbit coupling. Against measured gaps, our mean signed errors for s–p semiconductors and for insulators over 4.5 eV were: TASK +0.1 and −0.5 eV, mTASK +0.4 and +0.5, LAK −0.2 and −2.4, HLE17 −0.3 and −1.7, and r²SCAN −0.6 and −2.5. All were low for oxides with empty d shells, and TASK averaged −0.7 in oxides and fluorides. VASP gives the levels, and our own scripts find the band edges. Any check in GPAW calls Libxc through a wrapper of our own for LAK and HLE17, and makes some of its PAW files afresh."}, "values": {"band_gap_in_LAK_in_eV": 2.7, "excess_of_the_least_direct_gap_over_the_band_gap_in_LAK_in_eV": 0}, "structure": {"cell": {"a": 6.538, "c": 9.685}, "sites": [["Na", "2a", 0, 0, 0], ["Na", "2c", 0, 0.5, 0.25], ["Cd", "2b", 0, 0, 0.5], ["Sn", "2d", 0, 0.5, 0.75], ["S", "8g", 0.2122, 0.2657, 0.6243]], "relaxed_in": "r²SCAN+rVV10", "starting_structure": "a calculated one from the Materials Project"}, "notes_on_the_results": {"notes": ["Band gap in LAK, by VASP, on the structure that r²SCAN+rVV10 gave: 2.70 eV, direct, at Γ.", "Band gap in r²SCAN+rVV10 itself, by our DFT code in the ground state: 2.37 eV, direct, at Γ."]}, "run_times": {"this_calculation": ["VASP, LAK ground state and band-edge search (8 atoms, 48 k-points): 4.0 min on 16 vCPUs (AMD EPYC)."]}}